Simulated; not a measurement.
{"material": "amorphous Zr₀.₆Ti₀.₄O₂ on monolayer MoS₂", "family": "amorphous insulators on monolayer channels", "design": {"channel": "MoS2", "host": "Zr", "guest": "Ti", "share": 0.4, "nitrogen": 0}, "what": "one periodic stack of amorphous Zr₀.₆Ti₀.₄O₂ and monolayer MoS₂, with two interfaces", "formula": "Mo12Ti15Zr22H8O78S24", "method": "A stack is periodic, with one perfect trigonal prismatic sheet of 12 formula units between the two faces of a film of the insulator. The film was melted and quenched alone by the learned potential PET-MAD, with every mass set to 25 u, and four hydrogens on each face, which extra anions balance (two H₂O in an oxide). Restraints kept it within 21 Å, the anions apart, and each hydrogen on an anion near its face. That potential, with D3's dispersion, laid the sheet on the film and set the stack's height. Then r²SCAN+rVV10 relaxed its atoms for up to about eight steps at Γ, and r²SCAN at one other k-point lined up the sheet and the film's middle by the potentials at their atoms. The insulator's edges are medians over 6 cells of the glass alone, which PET-MAD quenched and r²SCAN relaxed. They are from PBE0 with 1/ε∞ of exact exchange, in one snapshot of PET-MAD's zero-point and 300 K vibrations. The sheet is cut from the 2H crystal, as r²SCAN+rVV10 relaxes that. Its edges are the free sheet's in HSE06, each moved as spin–orbit coupling moves r²SCAN's. The code is our DFT code, but for the crystal, the spin–orbit shifts and the glass's ε∞, which are VASP's.", "check_against_measurements": {"summary": "This method failed its check, against 20 barriers for holes by photoemission on MoS₂ and WS₂ of one or more layers. A change of insulator was 1.31 eV off (root mean square), where 0.5 was allowed and predicting no change gives 1.28. The values were 1.0 eV off, and the worst, one each of TiO₂ and ZnO, 2.5 eV. Three changes of channel on silica were 0.95 eV off, against 0.57. Six conduction edges by internal photoemission were from 0.4 eV too low to 1.4 eV too high. These figures are from before hydrogen was tethered to the anions in the melt. The channel's gap, which the barrier for electrons subtracts, is unchecked, as are the density, the permittivity and the bonds.", "properties": {}}, "caveats": ["The barriers rest on the dipoles of the film's faces, which the potential and the assumed amount of hydrogen set, and the standard errors leave that out. The potential feels no long-range field, and nothing keeps a film unpolarised. So a stack's barriers are for the film's middle, between faces whose own can differ by 2 eV. An insulator that is grown on a sheet may meet it quite differently, and its screening of the sheet's gap isn't included.", "A stack has a gap if r²SCAN gives it over 0.3 eV at its one k-point. The others are averaged in, and the mean is unsound if they are the majority.", "By our own rule, a cell is partly crystallised if its cations' strongest Bragg peak is over half a perfect crystal's. Glassy ones have 0.15 to 0.4 of it, and some lie between.", "The hybrid's gaps of these glasses can miss those of real films by about 2 eV either way. Silica's is 9.9 eV against a measured 8.9 (Afanas'ev and Stesmans, 2000).", "The quick quench leaves defects in some films, such as molecules of water, or silicon with under four anions."], "against_photoemission": "This very pair wasn't compared. In the check's ZrO₂ on monolayer MoS₂, the barrier for holes is 1.51 eV below one group's measured value. In the check's ZrO₂ on multilayer MoS₂, the barrier for holes is 0.23 eV above one group's measured value. Those two groups' measurements conflict by about 1.7 eV, once the calculated change with thickness is allowed for. This design may miss by another amount.", "this_stack": {"electron_barrier_ev": 1.254, "hole_barrier_ev": 1.651, "r2scan_gap_at_one_k_point_ev": 2.122}, "mean_of_all_stacks": {"electron_barrier_ev": 1.187, "hole_barrier_ev": 1.716, "percent_with_a_gap": 100.0}, "partly_crystallised": false, "strongest_bragg_peak_of_the_cations": 0.251, "closest_pair_across_without_hydrogen": {"atoms": "S–O", "angstrom": 2.85}, "hydrogens_on_no_anion": 0, "oxygens_with_two_or_more_hydrogens": 0, "quench_ps": 14.7, "structure_from_learned_potential": {"lattice_angstrom": [[11.0, 0.0, 0.0], [-5.5, 9.526, 0.0], [0.0, 0.0, 23.98]], "sites_fractional": [["Mo", 0.1656, 0.6671, 0.0632], ["S", 0.8325, 0.3337, 0.9978], ["S", 0.8328, 0.3331, 0.1275], ["Mo", 0.3332, 0.001, 0.063], ["S", 0.9995, 0.6663, 0.9981], ["S", 0.9989, 0.6673, 0.128], ["Mo", 0.1666, 0.1664, 0.0616], ["S", 0.8329, 0.8327, 0.9974], ["S", 0.8334, 0.8344, 0.1273], ["Mo", 0.3343, 0.5016, 0.0619], ["S", 0.9994, 0.1667, 0.997], ["S", 0.9993, 0.1651, 0.1258], ["Mo", 0.5, 0.8337, 0.063], ["S", 0.1663, 0.5012, 0.9977], ["S", 0.1666, 0.4998, 0.1272], ["Mo", 0.5008, 0.334, 0.062], ["S", 0.1665, 0.9991, 0.9975], ["S", 0.1652, 0.9996, 0.1269], ["Mo", 0.6672, 0.6672, 0.0627], ["S", 0.3341, 0.3345, 0.9969], ["S", 0.3344, 0.3356, 0.1258], ["Mo", 0.8325, 0.9991, 0.0618], ["S", 0.5016, 0.6677, 0.9978], ["S", 0.5002, 0.6672, 0.1274], ["Mo", 0.6661, 0.1667, 0.0626], ["S", 0.3321, 0.8347, 0.9992], ["S", 0.3331, 0.8345, 0.128], ["Mo", 0.8333, 0.5002, 0.063], ["S", 0.4999, 0.1662, 0.9977], ["S", 0.5001, 0.168, 0.1275], ["Mo", 0.999, 0.8328, 0.0624], ["S", 0.668, 0.5013, 0.9978], ["S", 0.6662, 0.5002, 0.1274], ["Mo", 0.9991, 0.3329, 0.0622], ["S", 0.6656, 0.0001, 0.9977], ["S", 0.6675, 0.0009, 0.1273], ["O", 0.7557, 0.7017, 0.7503], ["O", 0.4947, 0.8271, 0.4764], ["O", 0.4353, 0.2782, 0.4227], ["O", 0.798, 0.4021, 0.4478], ["O", 0.7095, 0.8041, 0.4768], ["Ti", 0.8177, 0.5904, 0.6038], ["Zr", 0.2868, 0.8388, 0.3152], ["O", 0.9892, 0.4387, 0.533], ["O", 0.7626, 0.0489, 0.6789], ["O", 0.751, 0.0206, 0.417], ["O", 0.1248, 0.6851, 0.3638], ["O", 0.3016, 0.107, 0.7363], ["O", 0.2709, 0.8873, 0.5145], ["Ti", 0.9136, 0.8364, 0.7152], ["O", 0.458, 0.6467, 0.5563], ["O", 0.5318, 0.127, 0.6718], ["O", 0.012, 0.0158, 0.6607], ["Zr", 0.6972, 0.9745, 0.504], ["Zr", 0.1521, 0.0408, 0.2845], ["Ti", 0.0475, 0.2927, 0.5065], ["O", 0.5417, 0.2806, 0.7736], ["O", 0.5658, 0.4216, 0.328], ["O", 0.9151, 0.427, 0.3501], ["O", 0.1014, 0.823, 0.2809], ["O", 0.4869, 0.7211, 0.7768], ["Zr", 0.5635, 0.3018, 0.611], ["O", 0.9807, 0.2849, 0.7812], ["O", 0.3263, 0.9676, 0.3964], ["Zr", 0.3186, 0.8092, 0.4493], ["O", 0.868, 0.7347, 0.5447], ["O", 0.6035, 0.2128, 0.3706], ["Ti", 0.6672, 0.5986, 0.3033], ["O", 0.4227, 0.5444, 0.3973], ["Ti", 0.4369, 0.7457, 0.6114], ["O", 0.5421, 0.4793, 0.8182], ["O", 0.4443, 0.1665, 0.5503], ["Ti", 0.1932, 0.7905, 0.6794], ["O", 0.8017, 0.6191, 0.2569], ["Ti", 0.9302, 0.9032, 0.5867], ["O", 0.2901, 0.4631, 0.768], ["O", 0.9864, 0.3442, 0.6754], ["Ti", 0.0197, 0.4785, 0.7586], ["O", 0.0146, 0.5003, 0.2573], ["O", 0.4939, 0.5644, 0.2611], ["O", 0.9827, 0.3278, 0.4362], ["O", 0.0646, 0.8178, 0.7228], ["O", 0.2607, 0.7236, 0.6131], ["O", 0.244, 0.2162, 0.8438], ["O", 0.101, 0.015, 0.5498], ["Zr", 0.7822, 0.2155, 0.4008], ["O", 0.5433, 0.7694, 0.6746], ["O", 0.1469, 0.3592, 0.5748], ["Zr", 0.3526, 0.3109, 0.778], ["O", 0.0326, 0.2739, 0.2405], ["O", 0.1249, 0.6001, 0.7002], ["O", 0.1991, 0.4276, 0.3368], ["Zr", 0.8248, 0.946, 0.3536], ["O", 0.3613, 0.9468, 0.8248], ["Ti", 0.7957, 0.3149, 0.5235], ["O", 0.7192, 0.2274, 0.5948], ["O", 0.3161, 0.5362, 0.6464], ["O", 0.1333, 0.5962, 0.8106], ["Zr", 0.6842, 0.4861, 0.7494], ["Zr", 0.6646, 0.886, 0.7428], ["Zr", 0.5075, 0.6363, 0.4722], ["O", 0.9283, 0.8928, 0.4028], ["O", 0.3662, 0.4282, 0.4952], ["O", 0.9812, 0.6042, 0.6152], ["Zr", 0.3335, 0.757, 0.8137], ["Ti", 0.2689, 0.0159, 0.5577], ["Zr", 0.2819, 0.3288, 0.4116], ["O", 0.1773, 0.2336, 0.7151], ["O", 0.3365, 0.2454, 0.626], ["O", 0.6494, 0.5598, 0.4579], ["Ti", 0.6409, 0.0725, 0.6354], ["O", 0.9545, 0.988, 0.2889], ["Zr", 0.8532, 0.7324, 0.4572], ["Zr", 0.398, 0.6313, 0.3233], ["O", 0.7352, 0.4321, 0.5532], ["O", 0.8, 0.9401, 0.5704], ["Zr", 0.3638, 0.4284, 0.5805], ["O", 0.5593, 0.4799, 0.5933], ["O", 0.6751, 0.1524, 0.4805], ["O", 0.3937, 0.7357, 0.8876], ["O", 0.2306, 0.9548, 0.6334], ["O", 0.8782, 0.1696, 0.5283], ["O", 0.8796, 0.9745, 0.7548], ["O", 0.2246, 0.1877, 0.2283], ["O", 0.2216, 0.6026, 0.4578], ["Zr", 0.0254, 0.5355, 0.4293], ["O", 0.8856, 0.1749, 0.3342], ["O", 0.2409, 0.1662, 0.3527], ["Zr", 0.9547, 0.6222, 0.3056], ["O", 0.5502, 0.9313, 0.5834], ["Ti", 0.0203, 0.3518, 0.3071], ["O", 0.3203, 0.7113, 0.2682], ["O", 0.129, 0.2169, 0.4621], ["Zr", 0.4669, 0.0715, 0.7613], ["O", 0.6497, 0.7554, 0.3304], ["Ti", 0.2148, 0.1084, 0.6731], ["Zr", 0.9736, 0.1686, 0.7084], ["Ti", 0.4127, 0.5731, 0.7176], ["O", 0.8069, 0.6117, 0.366], ["O", 0.4899, 0.4648, 0.7116], ["O", 0.7187, 0.4597, 0.6669], ["O", 0.8601, 0.4786, 0.7682], ["O", 0.3581, 0.0485, 0.2945], ["O", 0.3427, 0.8592, 0.7226], ["Zr", 0.6433, 0.416, 0.4046], ["Ti", 0.405, 0.1366, 0.3655], ["O", 0.8455, 0.7567, 0.6459], ["O", 0.4084, 0.7913, 0.368], ["Zr", 0.0962, 0.4977, 0.619], ["O", 0.0083, 0.6905, 0.4608], ["O", 0.6171, 0.017, 0.774], ["H", 0.0601, 0.5189, 0.2214], ["H", 0.9651, 0.1747, 0.2377], ["H", 0.1718, 0.237, 0.2246], ["H", 0.4401, 0.4714, 0.2453], ["H", 0.0244, 0.2764, 0.8146], ["H", 0.5384, 0.5634, 0.8263], ["H", 0.4262, 0.8048, 0.9167], ["H", 0.2155, 0.1453, 0.8718]]}, "structure_after_r2scan": {"lattice_angstrom": [[11.0, 0.0, 0.0], [-5.5, 9.526, 0.0], [0.0, 0.0, 23.98]], "sites_fractional": [["Mo", 0.1848, 0.666, 0.0649], ["S", 0.8517, 0.3328, 0.9992], ["S", 0.8521, 0.3324, 0.1296], ["Mo", 0.3522, 0.0005, 0.0649], ["S", 0.0187, 0.6658, 0.9994], ["S", 0.018, 0.6661, 0.1299], ["Mo", 0.1859, 0.1664, 0.0637], ["S", 0.8519, 0.832, 0.9989], ["S", 0.8517, 0.8329, 0.1294], ["Mo", 0.3523, 0.5006, 0.0637], ["S", 0.0187, 0.1664, 0.9985], ["S", 0.0184, 0.1645, 0.1278], ["Mo", 0.5189, 0.8331, 0.0648], ["S", 0.1847, 0.5002, 0.9991], ["S", 0.1852, 0.4988, 0.1296], ["Mo", 0.5193, 0.3335, 0.0636], ["S", 0.1856, 0.9991, 0.9991], ["S", 0.1845, 0.9994, 0.1294], ["Mo", 0.6854, 0.666, 0.0643], ["S", 0.3525, 0.3339, 0.9983], ["S", 0.3536, 0.3349, 0.1279], ["Mo", 0.8517, 0.9988, 0.0636], ["S", 0.5197, 0.6671, 0.9992], ["S", 0.5186, 0.6662, 0.1294], ["Mo", 0.6853, 0.1663, 0.0644], ["S", 0.3515, 0.8341, 0.0008], ["S", 0.3521, 0.8335, 0.1301], ["Mo", 0.8519, 0.4993, 0.0645], ["S", 0.5187, 0.1658, 0.9991], ["S", 0.5192, 0.1677, 0.1296], ["Mo", 0.0184, 0.8325, 0.0643], ["S", 0.6864, 0.5001, 0.9989], ["S", 0.6845, 0.4989, 0.1294], ["Mo", 0.0185, 0.3327, 0.0641], ["S", 0.6845, 0.9993, 0.9991], ["S", 0.6863, 0.9998, 0.1296], ["O", 0.7505, 0.6981, 0.7491], ["O", 0.4888, 0.8252, 0.4761], ["O", 0.4302, 0.2791, 0.4225], ["O", 0.7912, 0.4011, 0.4472], ["O", 0.7062, 0.8058, 0.4737], ["Ti", 0.8062, 0.5885, 0.6019], ["Zr", 0.283, 0.8407, 0.3152], ["O", 0.9849, 0.4399, 0.5308], ["O", 0.7595, 0.0484, 0.6761], ["O", 0.7476, 0.0218, 0.4156], ["O", 0.1229, 0.6863, 0.365], ["O", 0.2934, 0.105, 0.7369], ["O", 0.2661, 0.8849, 0.5138], ["Ti", 0.907, 0.8342, 0.7147], ["O", 0.4562, 0.6474, 0.5563], ["O", 0.524, 0.1264, 0.6714], ["O", 0.0087, 0.0173, 0.6591], ["Zr", 0.6912, 0.9735, 0.5023], ["Zr", 0.1485, 0.0451, 0.284], ["Ti", 0.0419, 0.2915, 0.5061], ["O", 0.5317, 0.2782, 0.7733], ["O", 0.5591, 0.4212, 0.3274], ["O", 0.9098, 0.4288, 0.3504], ["O", 0.096, 0.8257, 0.283], ["O", 0.4868, 0.7248, 0.7767], ["Zr", 0.5569, 0.2996, 0.6101], ["O", 0.9715, 0.2818, 0.7788], ["O", 0.3206, 0.9674, 0.3957], ["Zr", 0.3128, 0.8074, 0.4478], ["O", 0.8589, 0.7325, 0.5439], ["O", 0.5974, 0.2136, 0.3704], ["Ti", 0.6608, 0.5981, 0.3021], ["O", 0.4211, 0.5458, 0.3964], ["Ti", 0.4308, 0.746, 0.6103], ["O", 0.5356, 0.48, 0.8169], ["O", 0.4355, 0.1646, 0.5495], ["Ti", 0.1886, 0.7909, 0.6787], ["O", 0.7984, 0.6184, 0.2575], ["Ti", 0.9237, 0.9016, 0.5857], ["O", 0.2855, 0.47, 0.7671], ["O", 0.981, 0.3439, 0.6738], ["Ti", 0.0124, 0.4761, 0.7565], ["O", 0.0167, 0.5081, 0.2586], ["O", 0.4852, 0.5599, 0.2609], ["O", 0.9745, 0.3259, 0.4363], ["O", 0.0594, 0.8176, 0.7216], ["O", 0.253, 0.7226, 0.6118], ["O", 0.2426, 0.2263, 0.8446], ["O", 0.093, 0.0112, 0.548], ["Zr", 0.7769, 0.217, 0.3997], ["O", 0.5366, 0.7704, 0.6741], ["O", 0.1415, 0.36, 0.5741], ["Zr", 0.3453, 0.311, 0.7769], ["O", 0.0266, 0.2775, 0.2401], ["O", 0.1165, 0.5993, 0.6981], ["O", 0.1937, 0.4294, 0.3375], ["Zr", 0.8194, 0.9481, 0.352], ["O", 0.3622, 0.9377, 0.8253], ["Ti", 0.7907, 0.3134, 0.5221], ["O", 0.7114, 0.2254, 0.5937], ["O", 0.3115, 0.537, 0.6456], ["O", 0.1234, 0.5923, 0.8088], ["Zr", 0.6762, 0.4818, 0.7486], ["Zr", 0.6606, 0.8895, 0.7414], ["Zr", 0.5038, 0.6361, 0.4717], ["O", 0.9235, 0.8922, 0.3994], ["O", 0.359, 0.4289, 0.4948], ["O", 0.9685, 0.5983, 0.6133], ["Zr", 0.326, 0.7452, 0.8146], ["Ti", 0.2616, 0.0128, 0.5563], ["Zr", 0.2769, 0.3301, 0.4115], ["O", 0.1726, 0.2343, 0.7151], ["O", 0.3317, 0.2472, 0.6261], ["O", 0.6444, 0.5589, 0.4583], ["Ti", 0.6339, 0.0725, 0.6351], ["O", 0.9526, 0.9972, 0.2873], ["Zr", 0.8478, 0.7329, 0.455], ["Zr", 0.3923, 0.6305, 0.3225], ["O", 0.7277, 0.4282, 0.5523], ["O", 0.7934, 0.9381, 0.5685], ["Zr", 0.3588, 0.4299, 0.5805], ["O", 0.5553, 0.4795, 0.5913], ["O", 0.6697, 0.1512, 0.4793], ["O", 0.3728, 0.7084, 0.8882], ["O", 0.225, 0.9547, 0.6324], ["O", 0.8723, 0.1698, 0.5285], ["O", 0.8742, 0.9743, 0.7531], ["O", 0.2251, 0.1978, 0.2299], ["O", 0.2172, 0.6012, 0.4576], ["Zr", 0.0206, 0.5352, 0.4305], ["O", 0.881, 0.1786, 0.3334], ["O", 0.2354, 0.167, 0.3528], ["Zr", 0.9511, 0.625, 0.3067], ["O", 0.5434, 0.9312, 0.5829], ["Ti", 0.0157, 0.3554, 0.307], ["O", 0.3146, 0.7119, 0.2682], ["O", 0.1214, 0.2157, 0.4607], ["Zr", 0.4576, 0.0674, 0.7617], ["O", 0.6462, 0.7566, 0.3283], ["Ti", 0.21, 0.1086, 0.6727], ["Zr", 0.9682, 0.1687, 0.7061], ["Ti", 0.4091, 0.5748, 0.7163], ["O", 0.8004, 0.6125, 0.3664], ["O", 0.4814, 0.4623, 0.7103], ["O", 0.7084, 0.4559, 0.6661], ["O", 0.8533, 0.4768, 0.7663], ["O", 0.354, 0.0503, 0.2945], ["O", 0.3378, 0.8578, 0.7216], ["Zr", 0.6373, 0.4166, 0.4038], ["Ti", 0.3996, 0.1374, 0.3654], ["O", 0.8395, 0.7569, 0.6451], ["O", 0.4055, 0.7923, 0.3674], ["Zr", 0.0888, 0.4991, 0.6173], ["O", 0.0021, 0.69, 0.4608], ["O", 0.6172, 0.0259, 0.7696], ["H", 0.07, 0.5321, 0.2243], ["H", 0.9677, 0.176, 0.2415], ["H", 0.1722, 0.2467, 0.2249], ["H", 0.4307, 0.4648, 0.2467], ["H", 0.0022, 0.2684, 0.8147], ["H", 0.5347, 0.5653, 0.8257], ["H", 0.4053, 0.774, 0.919], ["H", 0.2349, 0.2133, 0.8843]]}, "definitions": "The barrier for holes is the channel's valence edge less the insulator's, and that for electrons is the insulator's conduction edge less the channel's. By our own rule, the glass's valence edge passes over one filled level for every 20 anions, which in oxides usually puts it 0.2 to 0.7 eV under the highest, and with nitrogen can put it further. Its conduction edge passes over up to as many empty levels that are spread over fewer than ten atoms.", "run_times": ["r²SCAN and HSE06 on the channel in our DFT code, 2 runs (3 to 12 atoms): 8 to 30 s each on 16 vCPUs (AMD EPYC, Intel Xeon).", "melt, quench and vibrations of the glass with PET-MAD, 6 runs (105 atoms): 2,204 to 2,506 s each on 4 vCPUs (AMD EPYC).", "r²SCAN relaxation of the glass in our DFT code, 6 runs (105 atoms): 229 to 558 s each on 16 vCPUs (AMD EPYC).", "levels of the glass in our DFT code, once with HSE06 and twice with dielectric-dependent PBE0, 6 runs (105 atoms): 241 to 384 s each on 16 vCPUs (AMD EPYC).", "melt and quench of the film with PET-MAD, 16 runs (123 atoms): 2,010 to 2,421 s each on 4 vCPUs (AMD EPYC).", "relaxation of the sheet on the film with PET-MAD and D3, 16 runs (159 atoms): 351 to 677 s each on 4 vCPUs (AMD EPYC, Intel Xeon).", "r²SCAN+rVV10 relaxation of the stack in our DFT code, 16 runs (159 atoms): 66 to 162 s each on 16 vCPUs (AMD EPYC, Intel Xeon)."]}